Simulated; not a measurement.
{"formula": "RbPSe6", "space_group": "Pca2_1", "property": "relaxed structure and ground state", "method": {"name": "HSE06", "program": "VASP 6.6.1", "in_general": "The crystal is relaxed with density functional theory in VASP, a plane-wave PAW code, using HSE06, a hybrid functional with a quarter of exact exchange at short range, with spin. DFT starts from a learned potential's guess (PET-MAD or PET-OMat) where that lies near the starting structure, and from the starting structure too where the guess goes far. A few collinear magnetic orders are tried wherever a moment survives, and the relaxation keeps the starting symmetry unless such an order lowers it. All this is at 0 K, for perfectly ordered crystals, without zero-point energy, spin–orbit coupling, a Hubbard U or long-range dispersion forces. VASP gives the energies, forces and stresses, and our own optimiser moves the atoms and the cell, with the stress corrected for the finite cutoff."}, "structure": {"cell": {"a": 12.146, "b": 7.124, "c": 11.753}, "sites": [["Rb", "4a", 0.1272, 0.1859, 0], ["P", "4a", 0.1675, 0.7942, 0.3115], ["Se", "4a", 0.0871, 0.6942, 0.1452], ["Se", "4a", 0.0971, 0.254, 0.6917], ["Se", "4a", 0.127, 0.0836, 0.3395], ["Se", "4a", 0.1315, 0.9506, 0.6128], ["Se", "4a", 0.1436, 0.5956, 0.4469], ["Se", "4a", 0.1517, 0.7548, 0.7726]], "relaxed_in": "HSE06", "starting_structure": "a measured one from the Crystallography Open Database", "before_relaxation": {"space_group": "Pca2_1", "cell": {"a": 11.776, "b": 6.858, "c": 11.46}, "sites": [["Rb", "4a", 0.1322, 0.19, 0], ["P", "4a", 0.166, 0.7753, 0.3067], ["Se", "4a", 0.0851, 0.679, 0.1334], ["Se", "4a", 0.103, 0.256, 0.6888], ["Se", "4a", 0.126, 0.0779, 0.3351], ["Se", "4a", 0.1291, 0.9362, 0.6114], ["Se", "4a", 0.1344, 0.5654, 0.4426], ["Se", "4a", 0.1461, 0.7378, 0.7781]]}}, "values": {"volume_Å3_per_atom": 31.78, "density_g_per_cm3": 3.86, "formation_energy_eV_per_atom": -0.396, "magnetic_order": "none"}, "measured": ["Measured at an unlisted temperature: a = 11.776 Å, b = 6.858 Å and c = 11.460 Å (Chung et al., Inorganic Chemistry, 2004; COD 4310931). The relaxed volume is 9.9% larger. In the measured cell, the relaxed fractional coordinates put every atom within 0.24 Å of its measured place."], "notes_on_the_results": {"notes": ["Relaxed RbPSe₆: space group Pca2_1, 32 atoms in the primitive cell, 31.78 Å³ per atom, 3.86 g/cm³", "Neighbours: Rb has 12 Se at 3.55 to 4.10 Å [2 more Se at 4.68 to 4.72 Å]. P has 4 Se at 2.14 to 2.30 Å. Se1 has 1 P at 2.30 Å, 1 Se at 2.33 Å (P–Se–Se 99°) and 2 Rb at 3.93 and 4.03 Å. Se2 has 2 Se at 2.33 and 2.39 Å (103° apart) and 2 Rb at 3.67 and 4.07 Å. Se3 has 1 P at 2.14 Å and 3 Rb (1 at 3.61, 1 at 4.06 and 1 at 4.10 Å). Se4 has 2 Se at 2.35 and 2.39 Å (104° apart) and 2 Rb at 3.55 and 3.63 Å. Se5 has 1 P at 2.15 Å and 2 Rb at 3.69 and 4.08 Å. Se6 has 1 P at 2.26 Å, 1 Se at 2.35 Å (P–Se–Se 101°) and 1 Rb at 4.08 Å. The shortest Rb–P distance is 4.21 Å.", "Formation energy: −0.396 eV per atom, from bcc Rb (space group Im-3m), black P (space group Cmce; measured enthalpies usually start from red P or else from white P, which lies higher) and trigonal Se (space group P3_121).", "Magnetism: no moments.", "r²SCAN had relaxed the crystal to 30.58 Å³ per atom.", "Band gap (HSE06): no result, since the search for the band edges couldn't be completed."]}, "run_times": {"this_calculation": ["The learned potential PET-MAD, first guess at the structure, which DFT may not use (32 atoms): 13 s on 4 vCPUs (AMD EPYC).", "The learned potential PET-OMat, finite-difference Hessian to precondition DFT's relaxation, 3 runs (32 atoms): 12 to 19 s each on 4 vCPUs (AMD EPYC), summing to 46 s.", "Our DFT code, r²SCAN relaxation (32 atoms, 24 k-points, 8 steps): 44 s on 16 vCPUs (AMD EPYC).", "Our DFT code, r²SCAN relaxation (32 atoms, 2 k-points, 9 steps): 32 s on 4 vCPUs (AMD EPYC)."]}}